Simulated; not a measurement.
{"formula": "MnMoO4", "space_group": "C2/m", "property": "relaxed structure and ground state", "method": {"name": "r²SCANh", "program": "dft", "in_general": "The crystal is relaxed with density functional theory in a plane-wave PAW code, using r²SCANh, a hybrid of r²SCAN with a tenth of exact exchange, with spin. DFT starts from a learned potential's guess (PET-MAD or PET-OMat) where that lies near the starting structure, and from the starting structure too where the guess goes far. A few collinear magnetic orders are tried wherever a moment survives, and the relaxation keeps the starting symmetry unless such an order lowers it. All this is at 0 K, for perfectly ordered crystals, without zero-point energy, spin–orbit coupling, a Hubbard U or long-range dispersion forces. Here r²SCAN relaxes each crystal first and searches its magnetic orders. r²SCANh then relaxes it again on a coarser k-mesh, and its energy is corrected to the usual mesh by the change that r²SCAN shows between the two. That leaves an error of about 2 meV per atom in an insulator, and up to 20 in a metal. Where both functionals give a crystal no moments and a gap of over 0.15 eV, and r²SCAN shows that the coarser mesh displaces its structure, that is corrected in the same way."}, "structure": {"cell": {"a": 10.479, "b": 9.483, "c": 7.14, "beta": 106.42}, "sites": [["Mn", "4g", 0, 0.1836, 0], ["Mn", "4i", 0.2058, 0, 0.3625], ["Mo", "4h", 0, 0.2502, 0.5], ["Mo", "4i", 0.2695, 0, 0.9052], ["O", "4i", 0.1423, 0, 0.0364], ["O", "4i", 0.1994, 0, 0.6515], ["O", "8j", 0.042, 0.1531, 0.3093], ["O", "8j", 0.1361, 0.348, 0.0307], ["O", "8j", 0.1378, 0.3541, 0.607]], "relaxed_in": "r²SCANh", "starting_structure": "a measured one from the Crystallography Open Database", "before_relaxation": {"space_group": "C2/m", "cell": {"a": 10.469, "b": 9.516, "c": 7.143, "beta": 106.28}, "sites": [["Mn", "4g", 0, 0.183, 0], ["Mn", "4i", 0.2047, 0, 0.3613], ["Mo", "4h", 0, 0.2516, 0.5], ["Mo", "4i", 0.2707, 0, 0.905], ["O", "4i", 0.1413, 0, 0.0365], ["O", "4i", 0.2029, 0, 0.6534], ["O", "8j", 0.0416, 0.1545, 0.3096], ["O", "8j", 0.1355, 0.3496, 0.0302], ["O", "8j", 0.1369, 0.3548, 0.6083]]}}, "values": {"volume_Å3_per_atom": 14.18, "density_g_per_cm3": 4.19, "formation_energy_eV_per_atom": -2.156, "band_gap_eV": 3.1, "least_direct_gap_eV": 3.1, "magnetic_order": "antiferromagnetic", "net_spin_moment_μB_per_formula_unit": 0.0, "largest_atomic_spin_moment_μB": 4.15}, "measured": ["Measured at an unlisted temperature: a = 10.469 Å, b = 9.516 Å, c = 7.143 Å and β = 106.28° (Abrahams and Reddy, Journal of Chemical Physics 43, 2533, 1965; COD 1527061). The relaxed volume is 0.4% smaller. In the measured cell, the relaxed fractional coordinates put every atom within 0.04 Å of its measured place."], "notes_on_the_results": {"notes": ["Relaxed MnMoO₄: space group C2/m, 24 atoms in the primitive cell, 14.18 Å³ per atom, 4.19 g/cm³", "Neighbours: Mn1 and Mn2 have 6 O at 2.08 to 2.26 Å [MnO₆ octahedron, angles 79 to 99°]. Mo1 and Mo2 have 4 O at 1.73 to 1.83 Å [MoO₄ tetrahedron, angles 106 to 118°]. O1 has 1 Mo at 1.83 Å and 3 Mn (1 at 2.23 and 2 at 2.26 Å). O2, O4 and O5 have 1 Mo at 1.73 to 1.75 Å and 1 Mn at 2.08 to 2.11 Å (Mo–O–Mn 155 to 166°). O3 has 1 Mo at 1.80 Å and 2 Mn at 2.15 and 2.20 Å. The shortest Mn–Mn distance is 3.35 Å and Mn–Mo 3.51 Å.", "Formation energy: −2.156 eV per atom, from antiferromagnetic δ-Mn (space group Im-3m, not its usual form), bcc Mo (space group Im-3m) and O₂ molecules.", "Magnetism: antiferromagnetic, with no net moment. Spins are parallel out to 5.12 Å, and opposed in all of the Mn2–Mn2 pairs at 5.22 Å and in all of the Mn1–Mn1 pairs at 5.39 Å. The moments within atomic spheres, whose radii are about 0.4 of each atom's shortest bond and so grow with it, are Mn1 ±4.15, Mn2 ±4.15, Mo2 ±0.03, O1 ±0.03 μB. r²SCAN searched the magnetic orders from 22 collinear starts, and its best with opposed spins was then relaxed in r²SCANh, as were parallel spins. In r²SCANh it lies 7.5 meV per Mn below them. In r²SCAN itself, the best order with opposed spins lies 12.9 meV per Mn below parallel spins.", "r²SCAN had relaxed the crystal to 14.14 Å³ per atom.", "Band gap (r²SCANh): 3.10 eV, direct. That is in the zone of the magnetic cell, which is twice as large as the crystal's primitive cell and folds its bands. On this structure r²SCAN's gap is 2.07 eV, and its least direct gap is 2.08 eV."]}, "run_times": {"this_calculation": ["The learned potential PET-OMat, first guess at the structure, which DFT may not use (24 atoms): 8 s on 4 vCPUs (AMD EPYC).", "r²SCAN single point, 27 runs (spin-polarised): from 8 s (48 atoms, 9 k-points, light settings) to 72 s (48 atoms, 72 k-points) on 16 vCPUs, summing to 10 min.", "r²SCAN single point, 7 runs (24 atoms, spin-polarised): from 15 s (18 k-points) to 33 s (18 k-points, light settings) on 4 vCPUs (Intel Xeon), summing to 2.6 min.", "r²SCAN relaxation (24 atoms, 32 k-points, spin-polarised, 6 steps): 31 s on 16 vCPUs (Intel Xeon).", "r²SCANh single point (48 atoms, 9 k-points, spin-polarised): 75 s on 32 vCPUs (AMD EPYC).", "r²SCANh single point (24 atoms, 18 k-points, spin-polarised): 64 s on 16 vCPUs (Intel Xeon).", "PBEsol+U single point, 2 runs (spin-polarised): 12 s (24 atoms, 9 k-points) and 25 s (48 atoms, 4 k-points) on 4 vCPUs (Intel Xeon).", "r²SCANh single point (48 atoms, 9 k-points, spin-polarised): 5.8 min on 32 vCPUs (AMD EPYC).", "r²SCANh single point (24 atoms, 18 k-points, spin-polarised): 3.5 min on 16 vCPUs (Intel Xeon).", "r²SCANh relaxation (48 atoms, 9 k-points, spin-polarised, 5 steps): 2.6 min on 32 vCPUs (Intel Xeon).", "r²SCANh relaxation (24 atoms, 18 k-points, spin-polarised, 5 steps): 4.9 min on 16 vCPUs (Intel Xeon).", "r²SCAN single point with band energies, 3 runs (48 atoms, 60 k-points, spin-polarised): from 68 s (bands at 51 k-points) to 90 s (bands at 26 k-points) on 16 vCPUs, summing to 4.0 min.", "r²SCANh single point with band energies (48 atoms, 16 k-points, bands at 2 k-points, spin-polarised): 2.9 min on 32 vCPUs (AMD EPYC).", "Together these used 13 vCPU-hours."]}}